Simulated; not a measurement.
{"formula": "VMoO5", "space_group": "P4/n", "property": "pair of antisites", "of": {"defect": "Mo and V on each other's sites", "charge": 0}, "method": {"name": "r²SCAN+U+rVV10 (U = 1 eV on V and 2.7 eV on Mo) supercell, relaxed in a fixed cell", "program": "dft", "known_error": "It wasn't checked against measurement; in seven tests a larger cell changed it by up to 0.34 eV, and may change it by more where the two atoms aren't neighbours or leave their sites."}, "notes": ["Two nearby atoms of unlike elements, from among Mo and V, were exchanged in an antiferromagnetic supercell of 84 atoms that repeats every 10.1 Å, and all atoms were relaxed in the fixed cell.", "Only the neutral defect was calculated, though in a crystal with a gap a charged one may cost less.", "The remaining notes are on the crystal's structure and ground state.", "A real form can lie above another if it is made at high pressure or temperature. DFT can also misrank two forms, as r²SCAN puts rutile above anatase, and hcp Co above bcc.", "r²SCAN+U+rVV10 can choose the wrong magnetic order, or give one to a crystal that really has none.", "A U can give moments to a compound with one d electron that really has none, as it does the metal SrVO₃, and VO₂, whose ions really pair."], "caution": "Some of these results are doubtful; see the notes after them.", "values": {"energy_to_exchange_two_nearby_atoms_eV": 0.24}, "structure": {"origin_choice": 2, "cell": {"a": 6.552, "c": 4.127}, "sites": [["V", "2c", 0.25, 0.25, 0.3434], ["Mo", "2a", 0.25, 0.75, 0], ["O", "2c", 0.25, 0.25, 0.7325], ["O", "8g", 0.0367, 0.6911, 0.7563]], "relaxed_in": "r²SCAN+U+rVV10 (U = 1 eV on V and 2.7 eV on Mo)", "starting_structure": "a measured one from the Crystallography Open Database"}, "ground_state": {"method": "r²SCAN+U+rVV10", "program": "dft", "energy_above_hull_meV_per_atom": 21, "magnetic_order": "antiferromagnetic"}, "notes_on_the_results": {"notes": ["The pair is Mo–V (3.57 Å), whose exchange takes 0.24 eV.", "The mean distance to the atoms that were nearest to each site goes from 1.76 to 1.72 Å with V on Mo's site (4 O) and from 1.61 to 1.69 Å with Mo on V's site (1 O).", "The exchanged atoms' moments: V +0.0 μB, against +0.7 on its own site; Mo +0.4 μB, against +0.0 on its own site. Each is counted in a sphere whose size follows the atom's shortest bond, so part of a change can come from that. The crystal's gap in r²SCAN+U+rVV10 is 1.81 eV, and the swap leaves no level deep in it, and no free electrons or holes. Its filled levels lie up to about 0.2 eV above the valence band.", "With a U, electrons can settle in several states. Those beside the swap weren't fully searched, and no start moved an electron between atoms, so a lower state may have been missed.", "A learned potential (PET-OMat) gave DFT its first guess, and found no other low minimum by pushing the atoms around this pair, leaving aside any in which it goes back.", "The remaining notes are on the crystal's structure and ground state.", "The crystal lies 21 meV per atom above another structure of this formula, one from our own calculations in space group P4/n too but with its atoms arranged differently."]}, "run_times": {"this_property": ["The learned potential PET-OMat, relaxations of a supercell with an antisite pair (84 atoms, 1 defect position): 92 s on 16 vCPUs (AMD EPYC).", "r²SCAN+U+rVV10 relaxation in a fixed cell, 2 runs (84 atoms, 8 k-points, spin-polarised): 79 s (5 steps) and 92 s (7 steps) on 16 vCPUs (AMD EPYC).", "r²SCAN+U+rVV10 single point, 6 runs (84 atoms, spin-polarised): from 44 s (8 k-points) to 89 s (16 k-points) on 16 vCPUs (AMD EPYC), summing to 6.1 min.", "r²SCAN+U+rVV10 single point, 2 runs (14 atoms, spin-polarised): 23 s (48 k-points) and 40 s (96 k-points) on 4 vCPUs (AMD EPYC).", "Together these used 2.9 vCPU-hours.", "Its runs, timed or not, include those on the perfect crystal."]}}